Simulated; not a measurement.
{"formula": "Cs3CoCl5", "space_group": "I4/mcm", "property": "lattice thermal conductivity", "of": {"temperature_K": 600}, "method": {"name": "the phonons' Boltzmann equation with three-phonon, four-phonon and isotope scattering but none by spins, and wave-like tunnelling between branches, on forces from r²SCAN+U+rVV10", "program": "The DFT code, phono3py 4.13 and FourPhonon 1.3, with our own scripts for the force constants", "known_error": "In our tests near 300 K, some in PBEsol, crystals that were too anharmonic for this method or had imaginary modes came out at 0.3 to 4 times the measured value."}, "notes": ["The forces are those of the ferromagnetic state that was calculated, at 0 K. Heat that the spins carry is left out, and so is their scattering of phonons. That scattering would lower the lattice's part, above all where the spins are disordered. In our test at 300 K, MnF₂, MnO and MnTe, and NiO and Fe₂O₃ with a U, came out at 0.7 to 1.4 times their measured conductivities, but Cr₂O₃ at 3.4 times.", "An element's sites are numbered in the order in which the structure lists them.", "Wavevectors q are in the reciprocal axes of the conventional cell.", "The remaining notes are on the crystal's structure and ground state.", "In our tests on five chlorides and bromides, the gap in r²SCAN with a U was up to 1.5 eV too narrow.", "r²SCAN+U+rVV10 can choose the wrong magnetic order, or give one to a crystal that really has none."], "caution": "Some of these results are doubtful; see the notes after them.", "structure": {"cell": {"a": 9.081, "c": 14.465}, "sites": [["Cs", "4a", 0, 0, 0.25], ["Cs", "8h", 0.1609, 0.6609, 0], ["Co", "4b", 0, 0.5, 0.25], ["Cl", "4c", 0, 0, 0], ["Cl", "16l", 0.1429, 0.6429, 0.3423]], "relaxed_in": "r²SCAN+U+rVV10 (U = 2.3 eV on Co)", "starting_structure": "a measured one from the Crystallography Open Database"}, "values": {"conductivity_W_per_m_K": null}, "ground_state": {"method": "r²SCAN+U+rVV10", "program": "dft", "energy_above_hull_meV_per_atom": 0, "magnetic_order": "ferromagnetic", "kind_of_order_is_decided_in_this_method": false}, "notes_on_the_results": {"notes": ["The conductivity isn't settled, since in displacements as large as thermal motion's at 600 K the cubic forces are 42.8% of the harmonic ones, and we trust force constants of the lattice at rest only up to 30%. The fitted force constants give no imaginary phonon.", "Its phonons' widths are on average 23.0% of their frequencies, counting none as over 100%, where we trust this perturbation theory only up to 8%. Without four-phonon scattering, whose calculated rates are unsure once they are so high, the mean width would be 10.6%. The solution itself came to 0.27 W/(m K), as a mean over directions. That and the figures below may be far off, and count as no values. In our tests, crystals that were too anharmonic mostly came out at 0.4 to 0.9 times their measured conductivities, but CuI at 4 times. The force constants were fitted to the forces in 66 randomly displaced supercells, with Born charges found by perturbation theory with PBEsol+U, on the crystal as relaxed in that, with a U of 3.32 eV on Co.", "By direction, the solution came to 0.25 W/(m K) in the plane of a and b, and 0.31 along c.", "The heat capacity is 1.24 MJ/(m³ K). In displacements as large as classical thermal motion's, the cubic forces are 43% of the harmonic ones. The strongest bonds set that figure, which says little of a loosely held atom. Over all the modes, most of which carry little heat, the phonons' widths are on average 23.0% of their frequencies, and would be 10.6% without four-phonon scattering. Four-phonon collisions make 26% of the scattering of those that carry the heat.", "Half of the heat is carried by phonons below 25 cm⁻¹, and nine tenths below 59, in a spectrum that reaches 332 and whose widest gap runs from 150 to 287. Half is carried by free paths of over 2.9 nm, in modes that hold 0.79% of the heat capacity. Half is carried by phonons that are faster than 1.6 km/s, and half by those that live longer than 1.7 ps. These medians follow whichever modes still carry the heat, so more scattering can raise them.", "By frequency, in steps of 10 cm⁻¹ from zero, the shares of the heat are 7, 27, 27, 16, 7, 6, 2, 2 and 1%, with 4% above 90. By branch, counted from the lowest at each wavevector, the first 6 carry 23, 24, 24, 5, 2 and 2%, and the other 48 together 19%.", "These are the 8 modes with the largest shares of the heat on this mesh of 490 wavevectors, each with its number of equivalent wavevectors, its frequency, speed and lifetime, and their joint share: branch 3 at q = (1/7, 0, 1/5), ×8, 21 cm⁻¹, 2.9 km/s, 3.5 ps, 4.4%; branch 3 at q = (1/7, 0, 0), ×4, 14 cm⁻¹, 2.6 km/s, 5.8 ps, 3.8%; branch 3 at q = (0, 0, 1/5), ×2, 12 cm⁻¹, 2.7 km/s, 12 ps, 3.4%; branch 2 at q = (1/7, 0, 0), ×4, 10 cm⁻¹, 1.9 km/s, 8.7 ps, 3.1%; branch 1 at q = (1/7, 0, 0), ×4, 9 cm⁻¹, 1.7 km/s, 10 ps, 2.8%; branch 2 at q = (1/7, 0, 1/5), ×8, 13 cm⁻¹, 1.7 km/s, 5.9 ps, 2.8%; branch 3 at q = (1/7, 1/7, 1/5), ×8, 26 cm⁻¹, 2.8 km/s, 2.3 ps, 2.5%; branch 3 at q = (1/7, 1/7, 0), ×4, 21 cm⁻¹, 2.7 km/s, 4.2 ps, 2.4%. The modes nearest Γ also stand for the longer waves that the mesh misses, so their shares, and those of the lowest frequencies, depend on the mesh. The four-phonon rates are sampled at random, so the lifetime and share of a mode that is scattered mostly that way can be far off.", "It would be 19% higher without four-phonon scattering, the same with one isotope of each element, and the same by relaxation times. Tunnelling between modes gives 58% of it, or 0.16 W/(m K), which is left out of the shares of the heat above. Our own correction for the longest sound waves, which phono3py's mesh samples poorly, gives 6% of the conductivity. In grains of 100 nm, whose walls scatter every phonon, it is 0.26 W/(m K), or 96% as much. That includes 0.16 W/(m K) of tunnelling, which was calculated again with the walls' scattering added to the modes' widths. Of the heat in those grains, tunnelling aside, half is carried below 26 cm⁻¹ and nine tenths below 61, and the lowest three branches carry 70%. With tunnelling, the conductivity within such a grain is 0.25 W/(m K) along a, 0.25 along b and 0.30 along c. Tunnelling isn't calculated again for the mean values without four-phonon scattering and with one isotope of each element, but is held at 0.16 W/(m K).", "By the fitted force constants, the lowest optical mode at Γ is 28 cm⁻¹, with 53% of its kinetic energy on Cs (53% on Cs2), 31% on Cl (31% on Cl2) and 16% on Co; and the lowest mode of the waves that double the cell, at q = (1/2, 1/2, 0), is 25 cm⁻¹, with 50% of its kinetic energy on Cs (50% on Cs2), 34% on Cl (30% on Cl2) and 16% on Co. Under 40 cm⁻¹ the fit can be off by tens of cm⁻¹, and can hide a weak instability. A mode can be low because its atoms are heavy, so these shares needn't show which atom is held most loosely.", "At 600 K its phonons are strongly damped. Heat then also shifts their frequencies, which is left out, and can change the value by a third or more.", "A separate calculation of its harmonic spectrum, by frozen waves, found no imaginary mode at its own wavevectors.", "The remaining notes are on the crystal's structure and ground state.", "The magnetic order is undecided, since the lowest states are too close to rank with confidence.", "The gap depends on the order: in r²SCAN+U+rVV10 and on the same k-points, another state, with opposed spins and no net moment, has a gap that is 0.09 eV wider."]}, "run_times": {"this_property": ["Drawing of randomly displaced supercells: 2 s on 4 vCPUs (AMD EPYC).", "r²SCAN+U+rVV10 single point, 70 runs (spin-polarised): from 19 s (54 atoms, 2 k-points) to 1.7 min (90 atoms, 4 k-points) on 16 vCPUs (AMD EPYC), summing to 54 min.", "PBEsol+U single point, 5 runs (18 atoms, spin-polarised): from 11 s (2×2×2 k-mesh, light settings) to 26 s (75 k-points) on 4 vCPUs (AMD EPYC), summing to 78 s.", "PBEsol+U search for the lowest filling of the orbitals, 2 runs (18 atoms, 9 k-points, spin-polarised, light settings): 13 to 47 s each on 4 vCPUs (AMD EPYC).", "PBEsol+U relaxation (18 atoms, 16 k-points, spin-polarised, 5 steps): 28 s on 4 vCPUs (AMD EPYC).", "PBEsol+U single point with band energies, 3 runs (18 atoms, 75 k-points, spin-polarised): from 16 s (bands at 22 k-points) to 22 s (bands at 37 k-points) on 16 vCPUs (AMD EPYC), summing to 56 s.", "PBEsol+U DFPT permittivity and Born charges with their ground state (18 atoms, 3×3×3 k-mesh, further k-points of its own for the field's response, spin-polarised): 56 s on 16 vCPUs (AMD EPYC).", "phono3py and FourPhonon, phonon Boltzmann transport with three-phonon scattering and randomly sampled four-phonon processes, after a fit of force constants to given forces (18 atoms, 490 three-phonon q-points): 3.3 min on 16 vCPUs (AMD EPYC).", "Together these used 16 vCPU-hours."]}}